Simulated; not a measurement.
{"formula": "Pd2In3", "space_group": "P-3m1", "property": "relaxed structure and ground state", "method": {"name": "r²SCAN+rVV10", "program": "dft", "in_general": "The crystal is relaxed with density functional theory in a plane-wave PAW code, using r²SCAN+rVV10, with spin. That is r²SCAN, a meta-GGA functional, with the nonlocal rVV10 term for dispersion forces. DFT starts from a learned potential's guess (PET-MAD or PET-OMat) where that lies near the starting structure, and from the starting structure too where the guess goes far. A few collinear magnetic orders are tried wherever a moment survives, and the relaxation keeps the starting symmetry unless such an order lowers it. All this is at 0 K, for perfectly ordered crystals, without zero-point energy, spin–orbit coupling or a Hubbard U."}, "values": {"volume_Å3_per_atom": 19.67, "density_g_per_cm3": 9.41, "formation_energy_eV_per_atom": -0.558, "cohesive_energy_eV_per_atom": 3.92, "band_gap_eV": 0.0, "magnetic_order": "none"}, "structure": {"cell": {"a": 4.537, "c": 5.516}, "sites": [["Pd", "2d", "1/3", "2/3", 0.1491], ["In", "1a", 0, 0, 0], ["In", "2d", "1/3", "2/3", 0.6441]], "relaxed_in": "r²SCAN+rVV10", "starting_structure": "a calculated one from the Materials Project", "before_relaxation": {"space_group": "P-3m1", "cell": {"a": 4.561, "c": 5.564}, "sites": [["Pd", "2d", "1/3", "2/3", 0.15], ["In", "1a", 0, 0, 0], ["In", "2d", "1/3", "2/3", 0.6449]]}}, "notes_on_the_results": {"notes": ["Relaxed Pd₂In₃: space group P-3m1, 5 atoms in the primitive cell, 19.67 Å³ per atom, 9.41 g/cm³", "Neighbours: Pd has 8 In at 2.73 to 2.86 Å and 3 Pd at 3.09 Å. In1 has 6 Pd at 2.75 Å and 6 In at 3.27 Å. In2 has 5 Pd (1 at 2.73, 1 at 2.79 and 3 at 2.86 Å) and 6 In (3 at 3.06 and 3 at 3.27 Å).", "Formation energy: −0.558 eV per atom, from fcc Pd (space group Fm-3m, ferromagnetic in r²SCAN+rVV10, unlike the real metal; the moments lower it by about 10 meV per atom) and fcc In (space group Fm-3m).", "Magnetism: no moments. No lower state came from starting with parallel spins.", "Band gap (r²SCAN+rVV10): none, so it is a metal. The density of states at the Fermi level, averaged over about 0.1 eV, is 0.26 per eV per atom."]}, "run_times": {"this_calculation": ["r²SCAN+rVV10 single point, 5 runs (5 atoms): from 5 s (448 k-points, light settings) to 9 s (448 k-points, spin-polarised, light settings) on 4 vCPUs (Intel Xeon 6975P-C), summing to 37 s.", "r²SCAN+rVV10 relaxation, 2 runs (5 atoms): 7 s (448 k-points, 5 steps) and 14 s (972 k-points, 4 steps) on 4 vCPUs.", "r²SCAN+rVV10 single point with band energies (5 atoms, 525 k-points, bands at 231 k-points): 13 s on 4 vCPUs (Intel Xeon Platinum 8488C).", "Together these used 4.7 vCPU-minutes."]}}